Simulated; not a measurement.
{"series": "Competing phases: rutile TiO₂ with n times 1 Sc for Ti and 1 V for Ti, in the lowest arrangement found, stress-free", "what_changes": "the share", "about": "These values are gathered from the members' own records, and the series may have further members that aren't given here. A pair of members is compared in the methods that have both. The methods disagree on it if two put it in opposite orders, each by more than any stated margin, and it's otherwise too close to tell if one is within that margin. Signs are counted likewise. A percentage is null where the mean size is within the margin. Agreement between methods doesn't show that they're right.", "quantities": [{"quantity": "the anatase phase's energy over the rutile one's, in meV per formula unit", "methods_and_checks": [{"for": ["n = 0"], "about": "DFT in VASP at 0 K, in small ordered cells, from structures that the learned potential PET-MAD proposed. Each functional has its own relaxations, but for HSE06, which is on the r²SCAN+rVV10 structures. Of the checks against measurements that bear on such cells, r²SCAN+rVV10 passed none and missed 1, as the members' records say. Every method here puts undoped anatase, brookite and α-PbO₂-type TiO₂ below rutile, though all three are measured to lie above it."}, {"for": ["n = 1 in 16 formula units, Ti₁₄ScVO₃₂", "n = 1 in 8 formula units, Ti₆ScVO₁₆"], "about": "DFT in VASP at 0 K, in small ordered cells, from structures that the learned potential PET-MAD proposed. Each functional has its own relaxations, but for HSE06, which is on the r²SCAN+rVV10 structures. Of the checks against measurements that bear on such cells, r²SCAN+rVV10 passed none and missed 1, as the members' records say. A doped cell is one arrangement in one shape of cell, either of which can decide the sign of a change. Every method here puts undoped anatase, brookite and α-PbO₂-type TiO₂ below rutile, though all three are measured to lie above it."}], "members": [{"member": "n = 0", "r²SCAN+rVV10": -4.3, "PBEsol": -62.8, "LDA": -34.6, "HSE06": -91.3}, {"member": "n = 1 in 16 formula units, Ti₁₄ScVO₃₂", "r²SCAN+rVV10": 7.9, "PBEsol": -49.9, "LDA": -21.6, "HSE06": -79.8}, {"member": "n = 1 in 8 formula units, Ti₆ScVO₁₆", "r²SCAN+rVV10": 21.9, "PBEsol": -32.4, "LDA": -14.2, "HSE06": -54.2}], "agreement": {"margin": 1.5, "all methods": {"on_each_member's_sign": {"agree": 1, "disagree": 2}, "on_each_pair's_order": {"agree": 3, "disagree": 0}}, "PBEsol against r²SCAN+rVV10": {"on_each_member's_sign": {"agree": 1, "disagree": 2}, "on_each_pair's_order": {"agree": 3, "disagree": 0}, "mean_difference": -56.9, "mean_absolute_difference_as_percent_of_the_mean_size": 500.3, "mean_absolute_difference_in_changes_between_members_as_percent_of_their_mean_size": 16.0}, "LDA against r²SCAN+rVV10": {"on_each_member's_sign": {"agree": 1, "disagree": 2}, "on_each_pair's_order": {"agree": 3, "disagree": 0}, "mean_difference": -32.0, "mean_absolute_difference_as_percent_of_the_mean_size": 281.2, "mean_absolute_difference_in_changes_between_members_as_percent_of_their_mean_size": 25.2}, "HSE06 against r²SCAN+rVV10": {"on_each_member's_sign": {"agree": 1, "disagree": 2}, "on_each_pair's_order": {"agree": 3, "disagree": 0}, "mean_difference": -83.6, "mean_absolute_difference_as_percent_of_the_mean_size": 735.5, "mean_absolute_difference_in_changes_between_members_as_percent_of_their_mean_size": 44.3}}}, {"quantity": "the α-PbO₂-type phase's energy over the rutile one's, in meV per formula unit", "methods_and_checks": [{"for": ["n = 0"], "about": "DFT in VASP at 0 K, in small ordered cells, from structures that the learned potential PET-MAD proposed. Each functional has its own relaxations, but for HSE06, which is on the r²SCAN+rVV10 structures. Of the checks against measurements that bear on such cells, r²SCAN+rVV10 passed none and missed 1, as the members' records say. Every method here puts undoped anatase, brookite and α-PbO₂-type TiO₂ below rutile, though all three are measured to lie above it."}, {"for": ["n = 1 in 16 formula units, Ti₁₄ScVO₃₂", "n = 1 in 8 formula units, Ti₆ScVO₁₆"], "about": "DFT in VASP at 0 K, in small ordered cells, from structures that the learned potential PET-MAD proposed. Each functional has its own relaxations, but for HSE06, which is on the r²SCAN+rVV10 structures. Of the checks against measurements that bear on such cells, r²SCAN+rVV10 passed none and missed 1, as the members' records say. A doped cell is one arrangement in one shape of cell, either of which can decide the sign of a change. Every method here puts undoped anatase, brookite and α-PbO₂-type TiO₂ below rutile, though all three are measured to lie above it."}], "members": [{"member": "n = 0", "r²SCAN+rVV10": -26.6, "PBEsol": -22.4, "LDA": -28.5, "HSE06": -6.2}, {"member": "n = 1 in 16 formula units, Ti₁₄ScVO₃₂", "r²SCAN+rVV10": -30.9, "PBEsol": -24.6, "LDA": -31.4, "HSE06": -12.2}, {"member": "n = 1 in 8 formula units, Ti₆ScVO₁₆", "r²SCAN+rVV10": -40.5, "PBEsol": -29.3, "LDA": -41.7, "HSE06": -16.7}], "agreement": {"margin": 1.5, "all methods": {"on_each_member's_sign": {"agree": 3, "disagree": 0}, "on_each_pair's_order": {"agree": 3, "disagree": 0}}, "PBEsol against r²SCAN+rVV10": {"on_each_member's_sign": {"agree": 3, "disagree": 0}, "on_each_pair's_order": {"agree": 3, "disagree": 0}, "mean_difference": 7.23, "mean_absolute_difference_as_percent_of_the_mean_size": 22.1, "mean_absolute_difference_in_changes_between_members_as_percent_of_their_mean_size": 50.4}, "LDA against r²SCAN+rVV10": {"on_each_member's_sign": {"agree": 3, "disagree": 0}, "on_each_pair's_order": {"agree": 3, "disagree": 0}, "mean_difference": -1.2, "mean_absolute_difference_as_percent_of_the_mean_size": 3.7, "mean_absolute_difference_in_changes_between_members_as_percent_of_their_mean_size": 10.1}, "HSE06 against r²SCAN+rVV10": {"on_each_member's_sign": {"agree": 3, "disagree": 0}, "on_each_pair's_order": {"agree": 3, "disagree": 0}, "mean_difference": 21.0, "mean_absolute_difference_as_percent_of_the_mean_size": 64.2, "mean_absolute_difference_in_changes_between_members_as_percent_of_their_mean_size": 36.7}}}]}